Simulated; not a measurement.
{"material": "amorphous Al₂SiO₅", "defect": "C in place of Si", "method": "These results are calculated by density functional theory, in the hybrid HSE06 unless a key names another functional. The film is modelled by 6 periodic cells, with no surface, which were chosen from 8 for a low energy, a wide gap and few dangling bonds. First the learned potential PET-MAD-S 1.6 quenched them from the melt at about 70 K/ps, with springs to keep hot anions from pairing. r²SCAN then aged each by keeping whichever of over 100 local disturbances lowered it, and r²SCAN+rVV10 relaxed it to zero stress. Plain r²SCAN then relaxed its atoms once more. Each site is a random Si atom of a cell. The film only relaxes about the defect, and isn't melted or annealed with it, so an impurity that was there during growth may be bonded otherwise. Our plane-wave PAW DFT code relaxed each charge at fixed volume and spin, first in r²SCAN (500 eV) from distorted starts and from the neighbouring charges' structures, and then in HSE06 (450 eV) from the best of those, at the k-point (¼, ¼, ¼), with Γ too for the band edges. Spin–orbit coupling and zero-point motion are left out. Charged cells have Kumagai and Oba's correction, and vertical levels that of Gake et al., both in our own code, with the film's dielectric constants from perturbation theory in r²SCAN, at Γ in one to three of its cells.", "known_error": "In our tests, mostly on vacancies, H and main-group guests in oxides and nitrides, a site's thermodynamic level in HSE06 moved by 0.05 eV in VASP at the same structures (root mean square), by 0.2 in a cell four times as large, and by 0.2 with 60% more starts, which moved a mean of six sites by 0.1. Most hardly moved, and a few by 1 eV or more. Those starts moved HSE06's vertical levels by 0.4 eV, and formation energies in both HSE06 and r²SCAN by 0.2, apart from two sites in Si₃N₄. Where we compared them, HSE06's gaps of such cells lay from about 1.5 eV under measured ones (SiO₂ and AlN) to about 1 over (Nb₂O₅), so whether a level near an edge is in a real film's gap isn't settled.", "check_against_measurements": "In HSE06, eleven vertical levels in amorphous oxides were 0.9 eV from measured absorption, photoemission and detrapping energies (root mean square), which misses our bar of 0.6, though an absorption also has the attraction that these leave out. The error in a change was 1.2 eV, against 2.1 for predicting none. HSE06's thermodynamic levels in two silicate glasses failed against redox potentials in melts: under 80% of pairs were in order, and changes were worse than predicting none. A melt compensates each charge and these cells don't, and the errors follow the defect's charge, by about 1 eV for each unit.", "warnings": ["Some of these results are doubtful; see the notes after them."], "definitions": "A level is the Fermi level at which two relaxed charges are equal in energy, whatever barrier lies between them. A vertical level keeps the atoms of its first charge, and has no attraction between electron and hole. Each method's edges are its own highest filled and lowest empty levels of the same cell with nothing added. They can be tail states, and they and the film's own traps can lie on the miscoordinated atoms that a fast quench leaves. U is the level at which a charge gains an electron less that at which it loses one. It is given only at sites where every carrier is on or beside the defect, and the spin on the C changes in both steps with no bond between anions made or broken, so its mean needn't be the difference of the mean levels. A carrier counts as spread if under about half of it lies in a sphere of 15 atoms' volume. So small a cell can't hold a shallow, hydrogen-like state. A state with no unpaired electron is spin-restricted. Each method has its own state of each charge, which is the lowest that it found, except that one with a spread carrier has to be 0.7 eV lower to count, and one with a carrier trapped elsewhere 0.5 eV. Charges that weren't tried can be lower, as the film itself can trap further carriers. A bond is any contact within 0.45 Å of the covalent radii's sum that no third atom bridges at over 80°. Formation energies have the Fermi level at the method's own valence edge, and exchange atoms with graphite and Si. They leave out what the glass itself gained, where undoing the defect shows a gain. If the C held all the change, its formal valence would be the charge plus 4. An atom's spin or share is that in its Voronoi cell.", "charges_tried": ["+1", "0", "−1", "−2"], "site": "2 of 6", "place_angstrom": [3.39, 3.83, 2.73], "bonds_of_the_Si_that_was_there_in_r2scan": "O at 1.56, O at 1.59, O at 1.63, O at 1.67 Å", "the_host_cells_atoms_by_number_of_bonds_in_r2scan": {"Al": {"4": 16, "5": 11, "6": 1}, "O": {"2": 30, "3": 38, "4": 2}, "Si": {"4": 13, "5": 1}}, "structure_before_relaxing_made_from_the_r2scan_host": {"lattice_angstrom": [[11.079, -0.088, 0.298], [-0.092, 10.997, 0.283], [0.301, 0.283, 11.0]], "positions_angstrom": {"Al1": [8.32, 9.48, 2.45], "Al2": [10.05, 2.22, 4.57], "Al3": [3.9, 4.94, 5.6], "Al4": [10.62, 6.99, 7.63], "Al5": [1.14, 9.15, 8.44], "Al6": [11.02, 3.93, 8.86], "Al7": [6.73, 7.76, 1.26], "Al8": [3.5, 9.99, 9.4], "Al9": [7.45, 3.25, 11.13], "Al10": [9.58, 10.1, 8.43], "Al11": [2.56, 9.08, 6.22], "Al12": [9.04, 7.84, 9.87], "Al13": [9.25, 2.22, 7.67], "Al14": [9.83, 6.77, 1.88], "Al15": [8.51, 3.86, 2.86], "Al16": [9.54, 1.32, 1.43], "Al17": [9.08, 5.54, 4.96], "Al18": [2.67, 10.23, 3.21], "Al19": [0.98, 4.23, 3.86], "Al20": [1.66, 1.98, 1.41], "Al21": [7.14, 1.62, 5.82], "Al22": [6.53, 9.28, 9.59], "Al23": [8.64, 0.31, 10.36], "Al24": [6.57, 4.61, 5.22], "Al25": [4.54, 7.04, 9.1], "Al26": [0.09, 7.11, 4.33], "Al27": [6.05, 2.32, 2.96], "Al28": [8.04, 5.15, 8.1], "O29": [1.95, 9.27, 10.18], "O30": [0.46, 5.68, 8.0], "O31": [9.19, 2.15, 3.0], "O32": [6.58, 2.79, 4.61], "O33": [3.12, 4.11, 4.31], "O34": [7.68, 5.02, 3.88], "O35": [10.85, 0.31, 4.79], "O36": [7.87, 5.13, 6.3], "O37": [8.77, 2.04, 11.02], "O38": [8.8, 9.84, 4.04], "O39": [9.01, 0.75, 8.56], "O40": [4.33, 9.93, 3.52], "O41": [2.69, 5.3, 6.7], "O42": [7.09, 3.27, 1.89], "O43": [9.29, 3.86, 8.23], "O44": [2.78, 7.23, 0.8], "O45": [4.39, 2.6, 2.6], "O46": [6.68, 2.18, 7.42], "O47": [2.12, 1.47, 8.75], "O48": [9.19, 9.67, 6.52], "O49": [2.08, 0.93, 2.95], "O50": [10.76, 4.17, 10.54], "O51": [5.41, 6.93, 7.6], "O52": [6.47, 0.67, 2.85], "O53": [2.1, 10.29, 4.94], "O54": [2.97, 2.56, 10.99], "O55": [4.42, 0.45, 9.49], "O56": [5.19, 3.97, 6.36], "O57": [4.92, 6.14, 10.51], "O58": [1.19, 8.13, 6.9], "O59": [0.13, 1.49, 0.96], "O60": [1.9, 1.23, 6.1], "O61": [2.02, 9.55, 1.78], "O62": [4.74, 0.02, 0.97], "O63": [0.26, 10.78, 8.01], "O64": [2.81, 6.72, 8.91], "O65": [0.75, 2.51, 4.41], "O66": [9.88, 6.75, 10.98], "O67": [11.14, 8.75, 4.73], "O68": [10.19, 6.49, 6.04], "O69": [4.82, 8.81, 9.49], "O70": [8.16, 4.76, 10.61], "O71": [8.91, 10.67, 1.36], "O72": [9.78, 6.63, 3.64], "O73": [10.52, 8.4, 8.78], "O74": [4.28, 3.05, 8.61], "O75": [5.27, 7.12, 1.75], "O76": [6.09, 2.35, 10.58], "O77": [10.08, 4.07, 4.4], "O78": [3.99, 8.23, 5.79], "O79": [9.46, 4.86, 1.74], "O80": [6.57, 9.38, 2.09], "O81": [3.86, 5.07, 1.9], "O82": [1.8, 3.55, 2.3], "O83": [0.22, 7.73, 1.23], "O84": [6.73, 8.28, 5.76], "O85": [7.4, 9.39, 8.09], "O86": [1.94, 4.03, 8.9], "O87": [8.38, 7.82, 1.85], "O88": [5.28, 6.05, 5.12], "O89": [7.28, 7.98, 10.51], "O90": [6.83, 10.92, 5.97], "O91": [6.76, 10.86, 10.44], "O92": [8.91, 6.65, 8.48], "O93": [9.09, 9.67, 10.1], "O94": [6.51, 4.49, 8.61], "O95": [1.26, 5.91, 4.01], "O96": [2.74, 9.84, 7.84], "O97": [8.93, 1.95, 5.95], "O98": [11.11, 2.34, 7.89], "Si99": [5.34, 7.43, 6.08], "Si100": [1.15, 1.21, 7.51], "Si101": [1.43, 0.9, 4.54], "Si102": [9.64, 5.13, 11.1], "Si103": [5.55, 0.85, 10.54], "Si104": [7.43, 9.55, 6.48], "Si105": [10.03, 9.82, 5.03], "Si106": [1.62, 8.35, 0.8], "Si107": [2.1, 5.53, 8.14], "Si108": [5.66, 3.39, 7.85], "Si109": [2.92, 2.74, 9.41], "Si110": [5.46, 10.49, 2.56], "Si111": [4.12, 6.33, 0.95], "C112": [3.39, 3.83, 2.73]}}, "gap_in_hse06_ev": 5.74, "gap_in_r2scan_ev": 4.62, "levels": [{"charges": "+1/0", "above_valence_edge_in_hse06_ev": 0.59, "below_conduction_edge_in_hse06_ev": 5.15, "above_valence_edge_in_r2scan_ev": -0.05, "notes_on_hse06": ["Here a carrier lies mainly on the film's atoms beyond the defect's first neighbours at charge +1, in a trap that the film has anyway or that the defect made."]}, {"charges": "0/−1", "above_valence_edge_in_hse06_ev": 4.98, "below_conduction_edge_in_hse06_ev": 0.76, "above_valence_edge_in_r2scan_ev": 4.01}, {"charges": "−1/−2", "above_valence_edge_in_hse06_ev": 4.58, "below_conduction_edge_in_hse06_ev": 1.16, "above_valence_edge_in_r2scan_ev": 3.73}, {"charges": "0/−2", "above_valence_edge_in_hse06_ev": 4.78, "below_conduction_edge_in_hse06_ev": 0.96, "above_valence_edge_in_r2scan_ev": 3.87}], "vertical_levels": [{"from_charge": "−1", "to_charge": "0", "above_valence_edge_in_hse06_ev": 1.75, "below_conduction_edge_in_hse06_ev": 4.0}, {"from_charge": "−1", "to_charge": "−2", "above_valence_edge_in_hse06_ev": 6.8, "below_conduction_edge_in_hse06_ev": -1.06, "notes_on_hse06": ["Here it lies within the conduction band."]}, {"from_charge": "−2", "to_charge": "−1", "above_valence_edge_in_hse06_ev": 2.17, "below_conduction_edge_in_hse06_ev": 3.57}], "u_by_charge_in_hse06_ev": {"−1": -0.4}, "states_in_hse06": [{"charge": "+1", "unpaired_electrons": 1, "carriers": "some trapped elsewhere in the film", "lowest_of_the_charges_tried_at_fermi_levels": "below 0.59 eV", "formation_energy_in_r2scan_ev": 5.73, "correction_included_in_hse06_ev": 0.22, "bonds_of_the_added_C": "O at 1.26, O at 1.27, O at 1.28 Å", "atoms_with_most_spin": [{"atom": "O82", "spin": 0.64, "from_the_added_atom_angstrom": 2.9, "bonds": "Al at 1.78, Al at 1.80 Å"}, {"atom": "O59", "spin": 0.33, "from_the_added_atom_angstrom": 4.9, "bonds": "Al at 1.70, Al at 1.71 Å"}], "other_minima": [{"uncorrected_energy_over_this_in_hse06_ev": 0.27, "unpaired_electrons": 1}], "unpaired_electrons_tried_in_either_method": [1], "starts": {"HSE06": 5, "r²SCAN": 13}, "largest_force_ev_per_angstrom": 0.028, "relaxed_positions_of_atoms_that_moved_over_0.15_angstrom": {"Al19": [0.67, 4.25, 3.66], "O33": [3.62, 4.21, 4.04], "O40": [4.24, 9.83, 3.43], "O41": [2.65, 5.21, 6.58], "O44": [2.84, 7.32, 0.94], "O45": [4.57, 3.13, 2.4], "O49": [2.17, 1.05, 2.95], "O52": [6.27, 0.68, 2.87], "O57": [4.77, 6.08, 10.55], "O61": [1.9, 9.64, 1.75], "O75": [5.34, 6.81, 1.81], "O77": [9.94, 4.04, 4.35], "O81": [3.5, 5.02, 2.0], "O82": [1.16, 3.65, 2.04], "C112": [3.94, 4.14, 2.81]}}, {"charge": "0", "unpaired_electrons": 0, "lowest_of_the_charges_tried_at_fermi_levels": "above 0.59 eV and below 4.78 eV", "formation_energy_in_r2scan_ev": 5.68, "bonds_of_the_added_C": "O at 1.32, O at 1.33, O at 1.43, O at 1.48 Å", "unpaired_electrons_tried_in_either_method": [0], "starts": {"HSE06": 2, "r²SCAN": 12}, "largest_force_ev_per_angstrom": 0.015, "relaxed_positions_of_atoms_that_moved_over_0.15_angstrom": {"Al19": [1.42, 4.21, 3.83], "Al20": [1.84, 2.04, 1.41], "O33": [3.25, 4.12, 4.13], "O34": [7.56, 5.15, 3.83], "O41": [2.64, 5.17, 6.58], "O44": [2.71, 7.07, 0.93], "O45": [4.33, 2.84, 2.59], "O52": [6.3, 0.75, 2.9], "O57": [4.84, 6.04, 10.61], "O59": [0.24, 1.68, 1.06], "O64": [2.89, 6.61, 8.81], "O65": [0.76, 2.59, 4.27], "O77": [9.75, 4.04, 4.4], "O81": [4.03, 5.01, 2.17], "O82": [2.21, 3.63, 2.25], "C112": [3.55, 3.9, 2.71]}}, {"charge": "−1", "unpaired_electrons": 1, "carriers": "on or beside the defect", "formation_energy_in_r2scan_ev": 9.69, "correction_included_in_hse06_ev": 0.34, "bonds_of_the_added_C": "O at 1.32, O at 1.33, O at 1.42 Å", "atoms_with_most_spin": [{"atom": "C112", "spin": 0.59}, {"atom": "O45", "spin": 0.14, "from_the_added_atom_angstrom": 1.3, "bonds": "C at 1.32, Al at 1.74 Å"}, {"atom": "O81", "spin": 0.1, "from_the_added_atom_angstrom": 1.3, "bonds": "C at 1.33, Si at 1.64 Å"}], "other_minima": [{"uncorrected_energy_over_this_in_hse06_ev": 1.33, "unpaired_electrons": 1, "carriers": "some spread over the cell"}], "unpaired_electrons_tried_in_either_method": [1], "starts": {"HSE06": 2, "r²SCAN": 16}, "largest_force_ev_per_angstrom": 0.034, "relaxed_positions_of_atoms_that_moved_over_0.15_angstrom": {"Al19": [1.4, 4.23, 3.61], "Al20": [1.57, 2.18, 1.32], "O33": [3.26, 4.18, 4.07], "O34": [7.56, 5.17, 3.79], "O44": [2.82, 7.17, 0.93], "O45": [4.49, 2.88, 2.69], "O59": [0.21, 1.3, 0.79], "O75": [5.33, 6.89, 1.81], "O77": [9.7, 4.04, 4.41], "O81": [3.73, 4.87, 1.96], "O82": [1.27, 3.69, 2.03], "Si111": [4.11, 6.18, 1.05], "C112": [4.16, 4.12, 2.97]}}, {"charge": "−2", "unpaired_electrons": 0, "carriers": "on or beside the defect", "lowest_of_the_charges_tried_at_fermi_levels": "above 4.78 eV", "formation_energy_in_r2scan_ev": 13.42, "correction_included_in_hse06_ev": 1.21, "bonds_of_the_added_C": "O at 1.36, O at 1.43, O at 1.50 Å", "other_minima": [{"uncorrected_energy_over_this_in_hse06_ev": 0.18, "unpaired_electrons": 0}], "unpaired_electrons_tried_in_either_method": [0, 2], "starts": {"HSE06": 2, "r²SCAN": 20}, "largest_force_ev_per_angstrom": 0.009, "relaxed_positions_of_atoms_that_moved_over_0.15_angstrom": {"Al17": [8.91, 5.6, 4.88], "Al19": [1.5, 4.22, 3.56], "Al20": [1.61, 2.18, 1.3], "Al24": [6.37, 4.68, 4.89], "Al25": [4.55, 6.96, 9.28], "Al28": [8.0, 5.2, 7.9], "O31": [9.32, 2.11, 2.91], "O32": [6.81, 2.81, 4.55], "O34": [7.55, 5.21, 3.68], "O36": [7.68, 5.23, 6.15], "O44": [2.82, 7.12, 1.02], "O45": [4.51, 2.88, 2.8], "O51": [5.43, 7.03, 7.77], "O57": [4.84, 6.02, 10.7], "O59": [0.25, 1.3, 0.75], "O69": [4.81, 8.76, 9.65], "O75": [5.35, 6.98, 1.85], "O77": [9.63, 4.04, 4.41], "O78": [4.04, 8.41, 5.97], "O81": [3.84, 4.96, 2.27], "O82": [1.28, 3.69, 1.98], "O88": [5.19, 6.2, 5.24], "Si99": [5.32, 7.5, 6.24], "Si111": [4.13, 6.15, 1.21], "C112": [4.36, 4.14, 3.31]}}], "notes_on_the_results": {"warnings": ["HSE06 often shares a hole between two O in silica, as at five of our six sites of Al there, where spin resonance finds it on one."]}}